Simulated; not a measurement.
{"formula": "BaVSi2O7", "space_group": "Cmcm", "property": "Bader charges", "method": {"name": "r²SCAN+U (U = 1 eV on V), with Bader's analysis of the density", "program": "our DFT code", "known_error": "In our tests on over 100 crystals, our DFT code's and VASP's mean charges of an element differed by 0.01 e in the median, and by about 0.3 e at most, in perchlorates, where our DFT code's match a calculation with all the electrons."}, "notes": ["Sites are numbered by element in the order of the structure's list, and are given only where an element's atoms differ by 0.05 e or more.", "A Bader charge is not an oxidation state: in a salt it's usually smaller, and in an alloy it also counts how the atoms share the space.", "Our own script averages the atoms' charges, and gives any maximum of the density on a bond between two like atoms of a non-metal or metalloid to those atoms.", "The remaining notes are on the crystal's structure and ground state.", "The crystal's relaxation began in space group Ama2 with 22 atoms in the primitive cell, and ended within 0.03 Å of the higher symmetry of space group Cmcm.", "r²SCAN+U can choose the wrong magnetic order, or give one to a crystal that really has none.", "A U can give moments to a compound with one d electron that really has none, as it does the metal SrVO₃, and VO₂, whose ions really pair."], "values": {"mean_charges_e": {"Ba": 1.66, "V": 2.14, "Si": 3.34, "O": -1.5}, "charges_of_unlike_sites_e": {"O1": -1.7, "O2": -0.88, "O3": -1.69, "O4": -1.55}, "mean_basin_volumes_Å3": {"Ba": 22.7, "V": 8.2, "Si": 2.7, "O": 15.6}}, "structure": {"cell": {"a": 5.357, "b": 15.298, "c": 7.099}, "sites": [["Ba", "4c", 0, 0.2933, 0.25], ["V", "4c", 0, 0.6047, 0.25], ["Si", "8f", 0, 0.1038, 0.5237], ["O", "4a", 0, 0, 0], ["O", "4c", 0, 0.5003, 0.25], ["O", "4c", 0, 0.869, 0.25], ["O", "16h", 0.2498, 0.1472, 0.0624]], "relaxed_in": "r²SCAN+U (U = 1 eV on V)", "starting_structure": "a calculated one from the Materials Project"}, "ground_state": {"method": "r²SCAN+U", "program": "our DFT code", "energy_above_hull_meV_per_atom": 0, "magnetic_order": "antiferromagnetic"}, "run_times": {"this_property": ["Our DFT code, r²SCAN+U single point with Bader charges (44 atoms, 72 k-points, spin-polarised): 63 s on 16 vCPUs (AMD EPYC)."]}}